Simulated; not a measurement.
{"material": "amorphous SiO₂/largely crystalline HfO₂ with an oxide layer of 75% Nd and 25% In", "family": "dipole layers between amorphous silica and largely crystalline hafnia", "design": {"dopant": "In", "codopant": "Nd", "share": 75}, "added_cations_1e14_per_cm2": {"In": 1.81, "Nd": 5.44}, "method": "Learned potentials made this structure. NEP89 quenched the two films, and PET-MAD relaxed them, and then, with every mass set to 25 u, melted the middle of the stack at 5000 K, held it at 3200 K for 4.5 ps, cooled it to 1400 K in 9 ps and then to 100 K, and relaxed it. r²SCAN in our DFT code at 500 eV (PAW, Γ point, dipole correction) then relaxed it for up to 12 steps, towards 0.12 eV/Å. Atoms tagged 0 stayed where the potentials put them, and those tagged 2 moved as one body. The undoped stacks' and crystalline oxides' values were calculated beforehand in our DFT code, with the same PAW files. A threshold shift is the vacuum step of a blank, which is the same stack with a layer of HfO₂, less this stack's. The learned potential is poor for open 4f shells, so it melted La in place of Nd, and only the DFT relaxation tells the two apart. There Nd is trivalent, with its 4f electrons held in the core, so their levels are left out of the gap.", "check_against_measurements": "This method missed its check: for six elements, differences between mean shifts were 0.32 V off, where 0.25 was allowed and predicting no change gives 0.44. That supports a large change's direction, and not its size. The other quantities are unchecked. No measured shift was compared for In. No measured shift was compared for Nd.", "limits": "There is no silicon channel, gate metal or fixed charge, and the layer was put at the interface by hand. The potentials have no explicit long-range electrostatics. PET-MAD's energies favour large dipoles more than r²SCAN's do, so it probably exaggerates differences between layers. The slab's free faces can set its gap. The melt's height is fixed by an assumed volume for each oxide, which the added thickness mostly repeats.", "note": "This is one small glass. Its step scatters from glass to glass by 0.6 to 1.2 V, depending on the layer, so only the mean of many is a prediction. A state's shares are as our DFT code divides it among the atoms, and another division would give other shares.", "caution": "Some of these results are doubtful; see the notes after them.", "zero_of_the_shifts": "The blank only adds HfO₂ to HfO₂, which should shift nothing, yet its vacuum step lies 0.26 ± 0.05 V from that of the stack with no layer, for an unknown cause. So the zero of these shifts is unsure by about that much, and those from the blank were mostly more negative than the measured ones.", "threshold_shift_of_all_cells_V": {"mean": -0.506, "standard_error": 0.07, "cells": 128, "mean_from_the_stack_with_no_layer": -0.242}, "r2SCAN": {"vacuum_step_hafnia_less_silica_eV": -0.217, "slab_gap_eV": 3.784, "highest_filled_state_shares": {"Si": 0.0, "O": 0.95, "Hf": 0.03, "Nd": 0.01, "In": 0.0}, "lowest_empty_state_shares": {"Si": 0.05, "O": 0.58, "Hf": 0.05, "Nd": 0.07, "In": 0.25}, "threshold_shift_V": -0.404, "largest_force_left_eV_per_angstrom": 1.267, "dopants": {"In": {"effective_coordination_number": 4.8, "oxygen_bond_angstrom": 2.118, "share_of_its_oxygens_on_Si": 0.44, "share_of_its_oxygens_on_Hf": 0.44}, "Nd": {"effective_coordination_number": 5.3, "oxygen_bond_angstrom": 2.386, "share_of_its_oxygens_on_Si": 0.48, "share_of_its_oxygens_on_Hf": 0.48}}, "Si_O_Si_bridges": 43, "oxygens_on_one_Si": 10, "O_O_bonds": 0}, "structure_from_the_learned_potentials": {"cell_angstrom": [10.5, 10.5, 30.0], "elements": "Si O O Si Si O O O O Si O O O Si O Si O Si O O O O Si O Si Si Si Si O O Si O O O Si Si Si Si O O O O Si O O O Si O O O O O O O O Si O O O O O O O O O Si O Si O Si O Si O O O Hf O O Hf O Hf Hf Hf O O Hf Hf O Hf O O O Hf O Hf O O O O O Hf Hf O O Hf O Hf O O O O O O Hf Hf O O Hf O O O O O Hf O Hf O O O Hf O Hf O O O Hf Hf O O Hf O O O O Nd O O O O In O In O Nd O Nd O O O Nd Nd O Nd O", "tags": "01111010111010101101110001110011001101001000010100111111110111100010000121221121212121122221121111212221221111211112212212112222221221121211212111111111111111111111", "positions_angstrom": [[6.169, 8.598, 8.81], [0.763, 10.092, 11.945], [9.681, 3.082, 10.202], [9.777, 9.908, 11.341], [8.613, 5.003, 15.706], [3.147, 6.063, 7.05], [3.465, 5.514, 11.084], [7.966, 6.501, 6.307], [7.566, 6.79, 10.486], [7.404, 8.877, 13.158], [10.051, 4.886, 14.809], [3.481, 0.656, 8.47], [8.932, 4.352, 17.15], [1.668, 5.991, 7.741], [7.206, 9.146, 14.717], [1.436, 3.488, 6.441], [6.088, 9.346, 12.332], [2.351, 10.34, 12.362], [7.749, 8.847, 9.001], [2.118, 6.776, 14.444], [4.976, 1.272, 10.487], [3.437, 9.565, 11.398], [9.06, 3.06, 6.787], [9.16, 4.525, 7.431], [2.323, 1.757, 8.658], [10.06, 4.006, 11.49], [4.522, 4.913, 12.16], [1.962, 6.11, 10.773], [2.502, 4.258, 5.428], [5.231, 5.897, 5.65], [8.627, 7.721, 9.717], [8.836, 5.053, 11.934], [0.892, 1.212, 9.179], [1.892, 6.64, 9.22], [7.514, 6.014, 11.878], [0.239, 3.343, 14.461], [6.396, 6.218, 6.794], [4.761, 8.679, 11.611], [6.425, 4.864, 7.732], [9.197, 1.808, 7.82], [7.772, 7.235, 12.969], [5.918, 7.503, 7.65], [6.14, 3.351, 7.154], [2.119, 2.193, 7.105], [5.834, 2.175, 8.224], [2.933, 2.785, 9.786], [3.899, 4.96, 6.078], [5.294, 8.196, 10.151], [10.445, 3.09, 5.847], [4.702, 3.563, 6.405], [4.332, 7.557, 12.713], [2.684, 1.394, 11.993], [0.825, 4.935, 11.076], [10.37, 3.173, 12.843], [6.091, 5.296, 11.964], [3.752, 2.188, 11.088], [4.407, 3.314, 12.034], [9.26, 0.534, 10.295], [7.493, 2.953, 6.272], [4.164, 5.311, 13.732], [1.615, 7.272, 11.789], [9.743, 8.411, 10.652], [2.615, 9.994, 13.89], [9.209, 6.753, 8.638], [0.376, 6.528, 6.82], [5.028, 0.92, 8.889], [8.736, 9.676, 12.597], [9.854, 1.72, 9.303], [5.696, 10.062, 8.389], [9.309, 6.097, 7.19], [1.32, 4.409, 7.801], [3.676, 6.894, 14.049], [7.361, 10.126, 22.754], [5.679, 8.73, 20.705], [2.108, 2.39, 24.52], [5.612, 3.762, 23.044], [10.021, 2.165, 15.36], [0.415, 8.721, 18.843], [3.863, 6.345, 24.147], [2.064, 8.763, 20.896], [2.111, 3.76, 23.047], [5.492, 10.03, 19.108], [9.11, 9.012, 23.047], [7.74, 8.424, 18.646], [5.614, 5.2, 24.57], [7.319, 1.991, 20.492], [0.37, 7.378, 20.407], [7.36, 7.6, 22.563], [0.363, 6.347, 24.147], [0.358, 7.599, 22.562], [9.111, 7.642, 24.52], [5.657, 6.197, 20.768], [2.116, 10.04, 19.192], [5.613, 10.45, 24.57], [2.069, 4.73, 19.089], [5.543, 0.966, 20.687], [9.152, 6.209, 20.654], [0.404, 3.521, 18.962], [2.108, 7.64, 24.522], [0.37, 0.81, 18.75], [2.11, 9.011, 23.048], [7.363, 6.347, 24.146], [3.856, 7.599, 22.564], [9.088, 10.354, 17.029], [0.361, 1.098, 24.145], [0.361, 10.125, 22.756], [0.358, 2.148, 20.444], [5.578, 3.452, 20.92], [2.08, 0.97, 20.645], [10.436, 8.102, 15.449], [0.357, 2.348, 22.56], [7.307, 3.292, 18.965], [3.792, 3.498, 18.944], [9.137, 4.742, 19.157], [7.426, 7.304, 20.415], [9.111, 10.45, 24.57], [3.855, 2.348, 22.561], [5.604, 4.679, 19.268], [0.363, 4.876, 22.757], [2.112, 10.449, 24.571], [2.098, 3.487, 20.912], [5.608, 2.392, 24.516], [2.157, 6.234, 20.478], [3.92, 7.33, 20.418], [2.114, 5.199, 24.572], [3.862, 1.098, 24.145], [9.108, 2.392, 24.516], [3.862, 4.875, 22.757], [5.609, 7.641, 24.518], [9.112, 3.762, 23.044], [7.318, 5.871, 18.904], [7.362, 1.098, 24.143], [3.86, 10.124, 22.757], [9.128, 0.957, 20.613], [3.852, 0.718, 18.816], [5.611, 9.012, 23.046], [3.823, 2.11, 20.445], [7.357, 2.351, 22.56], [7.282, 0.584, 18.902], [9.096, 10.012, 19.148], [9.112, 5.2, 24.57], [9.121, 8.755, 20.858], [7.362, 4.877, 22.754], [3.67, 8.667, 18.888], [5.905, 7.003, 17.046], [5.666, 4.551, 17.139], [8.063, 6.542, 15.903], [9.114, 3.492, 20.862], [2.281, 5.148, 17.126], [0.404, 0.757, 16.562], [4.317, 7.518, 15.399], [8.576, 8.587, 16.18], [5.009, 1.872, 15.894], [1.601, 7.351, 16.838], [1.799, 3.307, 14.733], [3.744, 3.844, 15.853], [5.649, 9.397, 17.191], [4.204, 6.135, 18.755], [2.047, 10.062, 16.937], [4.16, 10.271, 15.667], [7.128, 2.534, 16.664], [0.301, 6.072, 18.734], [0.102, 7.08, 13.392], [7.53, 4.052, 15.009]]}, "structure_after_r2SCAN": {"cell_angstrom": [10.5, 10.5, 30.0], "elements": "Si O O Si Si O O O O Si O O O Si O Si O Si O O O O Si O Si Si Si Si O O Si O O O Si Si Si Si O O O O Si O O O Si O O O O O O O O Si O O O O O O O O O Si O Si O Si O Si O O O Hf O O Hf O Hf Hf Hf O O Hf Hf O Hf O O O Hf O Hf O O O O O Hf Hf O O Hf O Hf O O O O O O Hf Hf O O Hf O O O O O Hf O Hf O O O Hf O Hf O O O Hf Hf O O Hf O O O O Nd O O O O In O In O Nd O Nd O O O Nd Nd O Nd O", "tags": "01111010111010101101110001110011001101001000010100111111110111100010000121221121212121122221121111212221221111211112212212112222221221121211212111111111111111111111", "positions_angstrom": [[6.169, 8.598, 8.81], [0.75, 10.113, 11.876], [9.684, 3.09, 10.173], [9.753, 9.91, 11.318], [8.597, 5.262, 15.38], [3.147, 6.063, 7.05], [3.447, 5.516, 11.066], [7.966, 6.501, 6.307], [7.531, 6.738, 10.435], [7.374, 8.897, 13.102], [10.094, 5.031, 14.576], [3.481, 0.656, 8.47], [8.822, 4.561, 16.806], [1.668, 5.991, 7.741], [7.156, 9.129, 14.658], [1.436, 3.488, 6.441], [6.077, 9.368, 12.238], [2.352, 10.314, 12.255], [7.749, 8.847, 9.001], [2.026, 6.807, 14.284], [4.984, 1.304, 10.48], [3.429, 9.581, 11.246], [9.06, 3.06, 6.787], [9.16, 4.525, 7.431], [2.323, 1.757, 8.658], [10.075, 4.048, 11.432], [4.498, 4.941, 12.156], [1.956, 6.145, 10.768], [2.502, 4.258, 5.428], [5.231, 5.897, 5.65], [8.6, 7.7, 9.721], [8.837, 5.057, 11.877], [0.892, 1.212, 9.179], [1.892, 6.64, 9.22], [7.498, 5.998, 11.858], [-0.003, 3.384, 14.407], [6.396, 6.218, 6.794], [4.745, 8.7, 11.535], [6.425, 4.864, 7.732], [9.197, 1.808, 7.82], [7.768, 7.27, 12.875], [5.918, 7.503, 7.65], [6.14, 3.351, 7.154], [2.119, 2.193, 7.105], [5.834, 2.175, 8.224], [2.94, 2.799, 9.765], [3.899, 4.96, 6.078], [5.281, 8.161, 10.105], [10.445, 3.09, 5.847], [4.702, 3.563, 6.405], [4.319, 7.558, 12.601], [2.682, 1.391, 11.96], [0.815, 4.981, 11.007], [10.5, 3.214, 12.755], [6.064, 5.3, 11.953], [3.749, 2.206, 11.077], [4.368, 3.337, 12.045], [9.241, 0.524, 10.258], [7.493, 2.953, 6.272], [4.074, 5.374, 13.71], [1.612, 7.342, 11.727], [9.7, 8.385, 10.683], [2.667, 9.906, 13.746], [9.209, 6.753, 8.638], [0.376, 6.528, 6.82], [5.028, 0.92, 8.889], [8.714, 9.716, 12.577], [9.854, 1.72, 9.303], [5.696, 10.062, 8.389], [9.309, 6.097, 7.19], [1.32, 4.409, 7.801], [3.575, 6.999, 13.937], [7.252, 10.492, 22.328], [5.614, 9.072, 20.27], [1.998, 2.757, 24.094], [5.502, 4.128, 22.618], [9.413, 2.393, 15.111], [0.357, 9.039, 18.398], [3.754, 6.712, 23.721], [1.86, 9.158, 20.509], [2.002, 4.127, 22.621], [5.329, 10.406, 18.728], [9.001, 9.378, 22.621], [7.81, 8.692, 18.145], [5.504, 5.566, 24.144], [7.187, 2.327, 20.079], [0.269, 7.753, 19.993], [7.25, 7.966, 22.137], [0.254, 6.713, 23.721], [0.249, 7.965, 22.136], [9.001, 8.008, 24.094], [5.59, 6.503, 20.391], [1.989, 10.42, 18.84], [5.503, 10.817, 24.144], [1.829, 5.063, 18.703], [5.403, 1.326, 20.299], [9.039, 6.554, 20.281], [0.248, 3.806, 18.537], [1.999, 8.007, 24.096], [0.272, 1.163, 18.401], [2.001, 9.377, 22.622], [7.253, 6.713, 23.72], [3.746, 7.965, 22.138], [9.116, 10.703, 16.668], [0.252, 1.464, 23.719], [0.252, 10.491, 22.33], [0.229, 2.479, 20.061], [5.454, 3.817, 20.47], [1.992, 1.365, 20.276], [10.54, 8.361, 15.158], [0.248, 2.715, 22.134], [7.168, 3.598, 18.528], [3.671, 3.93, 18.471], [9.008, 5.074, 18.778], [7.354, 7.638, 19.993], [9.002, 10.816, 24.144], [3.745, 2.715, 22.135], [5.536, 5.042, 18.789], [0.253, 5.242, 22.331], [2.002, 10.816, 24.145], [1.989, 3.878, 20.482], [5.499, 2.758, 24.09], [2.137, 6.649, 19.929], [3.927, 7.67, 19.978], [2.004, 5.565, 24.146], [3.752, 1.464, 23.719], [8.999, 2.758, 24.09], [3.752, 5.241, 22.331], [5.499, 8.008, 24.092], [9.002, 4.129, 22.618], [7.25, 6.206, 18.473], [7.252, 1.464, 23.717], [3.751, 10.491, 22.331], [9.01, 1.314, 20.224], [3.729, 1.143, 18.391], [5.501, 9.379, 22.62], [3.72, 2.517, 20.018], [7.247, 2.717, 22.134], [7.166, 0.877, 18.522], [9.003, 10.387, 18.732], [9.003, 5.567, 24.144], [9.015, 9.105, 20.424], [7.253, 5.244, 22.328], [3.525, 9.087, 18.559], [6.02, 7.372, 16.568], [5.591, 4.854, 16.678], [8.224, 6.812, 15.604], [8.986, 3.842, 20.452], [2.244, 5.556, 16.832], [0.388, 1.284, 16.211], [4.13, 7.749, 15.252], [8.755, 8.82, 16.036], [4.952, 2.16, 15.57], [1.757, 7.783, 16.522], [1.396, 2.866, 15.176], [3.638, 4.034, 15.822], [5.518, 9.673, 16.883], [4.444, 6.729, 18.222], [1.97, 10.455, 16.604], [4.02, 10.612, 15.502], [7.098, 2.866, 16.212], [0.155, 6.372, 18.377], [0.031, 7.155, 13.281], [7.5, 4.436, 14.568]]}, "notes_on_the_results": {"known_limit": "Where our DFT code holds a lanthanide's 4f shell in the core, it uses pslibrary's PAW files with an added f projector. That projector was set by agreement with VASP, so a repeat in VASP isn't wholly independent. "}, "run_times": ["melt and quench of 2 cells with the learned potential PET-MAD, 64 runs (164 atoms): 2,383 to 6,488 s each on 4 vCPUs (AMD EPYC, Intel Xeon).", "r²SCAN relaxation in our DFT code, 128 runs (164 atoms): 178 to 1,226 s each on 16 vCPUs (AMD EPYC, Intel Xeon).", "HSE06 single point in our DFT code, 4 runs (164 atoms): 500 to 1,017 s each on 16 vCPUs (AMD EPYC, Intel Xeon)."]}